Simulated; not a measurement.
{"formula": "Tl2InPuBr8", "space_group": "P2/m", "property": "band gap", "method": {"name": "HSE06, without phonons or spin–orbit coupling", "program": "dft", "known_error": "We have no test on such magnets, and in our tests on four magnetic dioxides of actinides HSE06 missed the measured gap by 0.3 eV on average."}, "notes": ["The least direct gap is taken within one spin.", "Spin–orbit coupling, which is left out, splits a partly filled f shell, and may change this gap markedly.", "Coordinates of k are in the reciprocal axes of the conventional cell.", "The remaining notes are on the crystal's structure and ground state.", "A partly filled 5f shell has several states in r²SCAN, and a calculation can end in one that is up to 0.1 eV per atom above the lowest, with another gap and another ranking of the magnetic orders.", "r²SCAN puts the filled 5f levels of plutonium too high and the empty ones too low, so the real gap may be much wider than r²SCAN's, as it was by 1.5 to 2 eV in our tests of three dioxides.", "r²SCAN+rVV10 can choose the wrong magnetic order, or give one to a crystal that really has none."], "caution": "The crystal's structure or ground state is in some doubt; see the notes after the results.", "structure": {"cell": {"a": 6.692, "b": 8.453, "c": 7.525, "beta": 90.57}, "sites": [["Tl", "2i", 0, 0.2369, 0], ["In", "1g", 0.5, 0, 0.5], ["Pu", "1h", 0.5, 0.5, 0.5], ["Br", "2m", 0.3176, 0, 0.198], ["Br", "2n", 0.2793, 0.5, 0.1766], ["Br", "4o", 0.252, 0.2388, 0.6225]], "relaxed_in": "r²SCAN+rVV10", "starting_structure": "a calculated one from the Alexandria database"}, "values": {"band_gap_eV": 2.6, "gap_type": "indirect", "valence_top_at": "Γ", "conduction_bottom_at": "zone-boundary point k = (0.5, 0, −0.5)", "least_direct_gap_eV": 2.82, "least_direct_gap_at": "zone-boundary point k = (0.5, 0, −0.5)", "band_gap_with_spin_orbit_eV": null}, "ground_state": {"method": "r²SCAN+rVV10", "program": "dft", "energy_above_hull_meV_per_atom": 94, "band_gap_eV": 1.05, "band_gap_with_spin_orbit_eV": 0.85, "magnetic_order": "ferromagnetic", "kind_of_order_is_decided_in_this_method": false}, "notes_on_the_results": {"notes": ["Both edges belong to the majority spin.", "HSE06 with spin–orbit coupling isn't set up here for magnets. The change that the coupling makes in r²SCAN+rVV10 would leave a gap of 2.40 eV, but what it does to this partly filled shell there needn't hold in HSE06.", "The remaining notes are on the crystal's structure and ground state.", "The ground state's moments on plutonium are the spins alone, without the orbital moments that spin–orbit coupling brings. The real moments on plutonium, and their order, may be quite different, or they may vanish.", "The magnetic order is undecided, since the lowest states are too close to rank with confidence."]}, "run_times": {"this_property": ["HSE06 single point with band energies (12 atoms, 3×3×3 k-mesh, bands at 7 k-points, spin-polarised): 5.1 min on 16 vCPUs (Intel Xeon).", "HSE06 single point with band energies (12 atoms, 3×3×3 k-mesh, bands at 7 k-points, spin-polarised): 10 min on 32 vCPUs (AMD EPYC).", "PBEsol+U single point, 2 runs (12 atoms, 8 k-points, spin-polarised): 26 to 33 s each on 4 vCPUs (Intel Xeon).", "PBEsol+U search for the lowest filling of the orbitals (12 atoms, 8 k-points, spin-polarised, light settings): 2.0 min on 4 vCPUs (Intel Xeon).", "Together these used 7.1 vCPU-hours."]}}